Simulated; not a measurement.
{"formula": "LaNiPtAl", "space_group": "R3m", "property": "Bader charges", "method": {"name": "r²SCAN, with Bader's analysis of the density", "program": "our DFT code", "known_error": "In our tests on over 100 crystals, our DFT code's and VASP's mean charges of an element differed by 0.01 e in the median, and by about 0.3 e at most, in perchlorates, where our DFT code's match a calculation with all the electrons."}, "notes": ["A Bader charge is not an oxidation state: in a salt it's usually smaller, and in an alloy it also counts how the atoms share the space.", "Our own script averages the atoms' charges, and gives any maximum of the density on a bond between two like atoms of a non-metal or metalloid to those atoms.", "Electrons between the atoms, as in an electride, count as an atom's unless the density has a maximum there.", "The values leave out spin–orbit coupling."], "structure": {"cell": {"a": 4.264, "c": 15.132}, "sites": [["La", "3a", 0, 0, 0], ["Ni", "3a", 0, 0, 0.1994], ["Pt", "3a", 0, 0, 0.7968], ["Al", "3a", 0, 0, 0.5013]], "relaxed_in": "r²SCAN", "starting_structure": "a calculated one from the Alexandria database"}, "values": {"mean_charges_e": {"La": 1.54, "Ni": -0.96, "Pt": -2.25, "Al": 1.67}, "mean_basin_volumes_Å3": {"La": 22.4, "Ni": 19.2, "Pt": 28.7, "Al": 9.0}}, "ground_state": {"method": "r²SCAN", "program": "our DFT code", "energy_above_hull_meV_per_atom": 110, "magnetic_order": "none"}, "run_times": {"this_property": ["Our DFT code, r²SCAN single point with Bader charges (4 atoms, 3,125 k-points): 50 s on 4 vCPUs (Intel Xeon)."]}}